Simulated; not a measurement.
{"formula": "KPbMnBr6", "space_group": "P-31c", "property": "relaxed structure and formation energy", "method": {"name": "r²SCAN+U+rVV10 (U = 1.7 eV on Mn)", "program": "dft", "known_error": "On oxides and halides with a U in our tests, it missed measured formation enthalpies by 0.03 eV per atom and volumes by 2% on average. Its competing phases and elements may have used any of our builds. Put on one zero, their energies agreed within 0.13 meV per atom in nine of ten, but about one magnetic run in fifty ended in another state."}, "notes": ["A learned potential took the relaxation's first steps, and DFT finished it. No distortion of lower symmetry was looked for, except any that an order of spins or orbitals brings, so the crystal may be unstable against one.", "The values with spin–orbit coupling rest on a further run, with no atom moved and the spins started along c. All the others leave it out. In our tests on four compounds of Pb, formation energies lay 0.12 eV per atom below measured enthalpies on average without the coupling, and 0.03 below with it.", "The hull is built from a list of measured and predicted phases of these elements, in the same method. Most of those were relaxed by a learned potential and then loosely by DFT, which in a few left the potential's cell as it was.", "The energies of the metals with a U, and of O₂, F₂ and Cl₂, each have a shift that is fitted to measured formation enthalpies.", "The formation energy is relative to bcc K, fcc Pb, Mn's fitted energy and solid Br₂.", "Our list of phases has no other structure of this formula, so none was compared.", "In our tests on five chlorides and bromides, the gap in r²SCAN with a U was up to 1.5 eV too narrow.", "r²SCAN+U+rVV10 can choose the wrong magnetic order, or give one to a crystal that really has none."], "caution": "Some of these results are doubtful; see the notes after them.", "values": {"formation_energy_eV_per_atom": -1.148, "energy_above_hull_meV_per_atom": 84, "band_gap_eV": 0.15, "gap_is_direct": false, "least_direct_gap_eV": 0.36, "density_g_per_cm3": 4.24, "volume_Å3_per_atom": 33.96, "magnetic_order": "ferromagnetic", "kind_of_order_is_decided_in_this_method": true, "net_moment_μB_per_formula_unit": 4.0, "formation_energy_with_spin_orbit_eV_per_atom": -1.12, "band_gap_with_spin_orbit_eV": 0.12, "dimensions_of_bonding": 3, "is_polar": false, "nearest_neighbours_Å": {"Mn–Br": 2.69, "Pb–Br": 2.87, "K–Br": 3.22}, "neighbours": {"K": "6 Br at 3.22 Å [KBr₆ octahedron]", "Pb": "6 Br at 2.87 Å [PbBr₆ octahedron, angles 81 to 97°]", "Mn": "6 Br at 2.69 Å [MnBr₆ octahedron, angles 87 to 97°]", "Br": "1 Mn at 2.69 Å, 1 Pb at 2.87 Å (Mn–Br–Pb 96°) and 1 K at 3.22 Å"}, "lowest_mixture_of_other_formulas": [{"formula": "KPb2Br5", "space_group": "P2_1/c", "share_of_atoms": 0.444, "formation_energy_eV_per_atom": -1.308, "structure_is_from": "the Materials Project"}, {"formula": "MnBr2", "space_group": "P-3m1", "share_of_atoms": 0.333, "formation_energy_eV_per_atom": -1.259, "structure_is_from": "the Materials Project"}, {"formula": "KBr3", "space_group": "Pnma", "share_of_atoms": 0.222, "formation_energy_eV_per_atom": -1.036, "structure_is_by_analogy": true}], "energy_above_that_mixture_meV_per_atom": 84}, "structure": {"cell": {"a": 7.159, "c": 13.772}, "sites": [["K", "2b", 0, 0, 0], ["Pb", "2c", "1/3", "2/3", 0.25], ["Mn", "2d", "2/3", "1/3", 0.25], ["Br", "12i", 0.019, 0.3787, 0.6337]], "relaxed_in": "r²SCAN+U+rVV10 (U = 1.7 eV on Mn)", "before_relaxation": {"source": "a calculated one from the Alexandria database", "space_group": "P-31c", "cell": {"a": 7.429, "c": 13.785}, "sites": [["K", "2b", 0, 0, 0], ["Pb", "2c", "1/3", "2/3", 0.25], ["Mn", "2d", "2/3", "1/3", 0.25], ["Br", "12i", 0.0479, 0.3936, 0.6394]]}}, "notes_on_the_results": {"notes": ["Through its 6 Br, Pb shares edges with 3 Mn. Through its 6 Br, Mn shares edges with 3 Pb. That count leaves out K.", "Occupations of the d shells' natural orbitals, out of 1 for each spin, with U = 1.7 eV on Mn: Mn, majority 1.00 × 2, 0.99 × 3 and minority 0.10 × 2, 0.03, 0.02 × 2.", "The electrons with a U may settle in several states, and this is the lowest that a search found in this cell.", "The band gap runs from the top of the valence bands at a point near k = (0.25, 0.17, 0) in the minority spin to the bottom of the conduction bands at Γ in the other. The least direct gap within one spin lies at Γ. Here k is in the reciprocal axes of the conventional cell.", "Spin–orbit coupling changes the gap by at most a third, and on average narrows the direct gaps by under a third of the least one, so the bands are taken not to be inverted by it."]}, "run_times": {"relaxation_and_ground_state": ["The learned potential PET-OMat, first guess at the structure, which DFT may not use (18 atoms): 6 s on 4 vCPUs (AMD EPYC).", "r²SCAN+U+rVV10 single point, 8 runs (18 atoms, spin-polarised): from 21 s (12 k-points, light settings) to 2.1 min (18 k-points) on 4 vCPUs (Intel Xeon), summing to 8.9 min.", "r²SCAN+U+rVV10 single point, 10 runs (spin-polarised): from 6 s (18 atoms, 4×4×4 k-mesh, light settings) to 34 s (18 atoms, 75 k-points) on 16 vCPUs, summing to 3.6 min.", "r²SCAN+U+rVV10 search for the lowest filling of the orbitals, 2 runs (18 atoms, 2×2×2 k-mesh, spin-polarised, light settings): 77 s to 7.3 min each on 4 vCPUs (Intel Xeon).", "r²SCAN+U+rVV10 relaxation (18 atoms, 75 k-points, spin-polarised, 12 steps): 28 s on 16 vCPUs (AMD EPYC).", "r²SCAN+U+rVV10 single point with band energies, 3 runs (18 atoms, spin-polarised): from 15 s (96 k-points, bands at 38 k-points) to 33 s (96 k-points, bands at 24 k-points) on 16 vCPUs, summing to 70 s.", "r²SCAN+U+rVV10+SOC single point with band energies, 2 runs (18 atoms, 32 k-points): 35 s (with a search for the band edges over many further k-points) and 54 s (bands at 15 k-points) on 16 vCPUs (Intel Xeon).", "Together these used 3.0 vCPU-hours."]}}